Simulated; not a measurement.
{"formula": "CeAg3I8", "space_group": "R-3m", "property": "band gap", "method": {"name": "HSE06, without phonons or spin–orbit coupling", "program": "dft", "known_error": "In our tests HSE06 and r²SCAN disagreed on which magnets are half-metals, as on Co₂MnSi and Co₂FeSi, and we have no test of one spin's gap against measurement."}, "notes": ["HSE06 exaggerates a metal's splitting of the spins, and can make a half-metal of one that really has no such gap, or no moments.", "The calculation keeps the crystal's symmetry, so it could miss a gap that needs orbitals or charges to order, or atoms to pair.", "The remaining notes are on the crystal's structure and ground state.", "r²SCAN leaves the 4f electron of trivalent Ce at the Fermi level, which can make an insulator a metal. A partly filled 4f shell has several states in r²SCAN, and a calculation can end in one that is up to 0.1 eV per atom above the lowest.", "Without a U, r²SCAN+rVV10 can turn an insulating oxide or halide with moments into a metal.", "r²SCAN+rVV10 can give a metal moments that are too large, or that the real one lacks, and can choose the wrong order."], "caution": "The crystal's structure or ground state is in some doubt; see the notes after the results.", "values": {"band_gap_eV": 0.0}, "structure": {"cell": {"a": 8.453, "c": 20.677}, "sites": [["Ag", "9d", 0.5, 0, 0.5], ["Ce", "3b", 0, 0, 0.5], ["I", "6c", 0, 0, 0.2404], ["I", "18h", 0.1648, 0.8352, 0.5889]], "relaxed_in": "r²SCAN+rVV10", "starting_structure": "a calculated one from the Alexandria database"}, "ground_state": {"method": "r²SCAN+rVV10", "program": "dft", "energy_above_hull_meV_per_atom": 39, "band_gap_eV": 0.0, "band_gap_with_spin_orbit_eV": 0.0, "magnetic_order": "ferromagnetic", "kind_of_order_is_decided_in_this_method": false}, "notes_on_the_results": {"notes": ["It is a half-metal in HSE06: the majority spin has a gap of 1.21 eV, with the Fermi level about 0.2 eV above the gap's lower edge.", "In r²SCAN+rVV10 it is a half-metal too.", "The remaining notes are on the crystal's structure and ground state.", "The crystal's relaxation began in space group C2/m with 12 atoms in the primitive cell, and ended within 0.03 Å of the higher symmetry of space group R-3m.", "The magnetic order is undecided, since a rougher run with opposed spins, which are slight within the atomic spheres, ended near or below parallel spins and wasn't followed up.", "Spin–orbit coupling takes the ground state's density of states at the Fermi level from 0.75 to 0.94 per eV per atom. So large a change may come from a sharp peak, and is then unreliable.", "Spin–orbit coupling takes the ground state's largest spin moment from 0.15 to 0.04 μB."]}, "run_times": {"this_property": ["HSE06 single point with band energies (12 atoms, 48 k-points, bands at 11 k-points, spin-polarised): 16 min on 32 vCPUs (Intel Xeon).", "PBEsol+U single point, 3 runs (12 atoms, 6 k-points, spin-polarised): 23 s to 3.5 min each on 4 vCPUs (Intel Xeon), summing to 5.2 min.", "PBEsol+U search for the lowest filling of the orbitals (12 atoms, 6 k-points, spin-polarised, light settings): 1.8 min on 4 vCPUs (Intel Xeon).", "HSE06 single point with band energies, with its SCF unconverged, 2 runs (12 atoms, 48 k-points, bands at 11 k-points, spin-polarised): 5.0 to 5.5 min each on 32 vCPUs (Intel Xeon).", "Together these used 15 vCPU-hours."]}}